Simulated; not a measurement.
{"case": "B in place of Si at the interface of IrSi(001) on Si(111)", "method": "The results below are calculated by density functional theory, and not measured. Each follows the name of its functional. The learned potential PET-MAD relaxed 296 starting structures. From its lowest and displacements of the best, r²SCAN in our DFT code (PAW, 500 eV, Gaussian smearing of 0.1 eV) relaxed 32 to 0.02 eV/Å on a shifted 3×2 k-mesh, and gave the listed sites' values on 6×4. The slab has a dipole correction. Its two ends are held, at the distance that PET-MAD's relaxation or else the clean cell gave, unless r²SCAN's stress across it was over 0.3 GPa and so reset that. HSE06, also in our DFT code, ran on the whole cell at r²SCAN's structures. Its value is its difference from r²SCAN on 3×2, added to r²SCAN's. Taking that on 2×1 instead moves the energies and shifts that are given by up to 0.06 eV. For 3 of HSE06's sites our DFT code warned that a state with a gap or unpaired electrons might lie lower, which wasn't pursued. Band edges are the bulk crystal's in the same functional, placed in the cell by the potential at its atoms. For the lower density, only each region's lowest site, and any undistorted rival of a distorted one, were relaxed again by r²SCAN in a wider cell, with spin where they had it and values on 3×3. The meshes leave a change of under about 0.03 eV between the densities unresolved. A site has spin only where a moment is given. Nothing has spin–orbit coupling.", "check_against_measurements": "This method failed its check against measurements: r²SCAN missed 14 segregation and partition energies at silicides and germanides by 0.46 eV (root mean square), against 0.28 eV for guessing zero, though nearly all of those rest on one study each and about half weren't at equilibrium. Its shifts at the lowest site missed 22 measured changes in the effective barrier, mostly at unknown densities of dopant, by 0.26 eV, against 0.29 eV for guessing no change, and had the right sign for only 11 of the 15 that were 0.1 eV or more. No measurement tested the segregation energy from the semiconductor's interior, which site is lowest, the barriers themselves, or any value in HSE06 or at the lower density.", "numerical_checks": "In 24 cases at contacts, r²SCAN single points in VASP came within 0.08 eV of our DFT code's for one segregation energy each and any shift, and a finer k-mesh moved those by up to 0.04 eV. A longer search found no lower site for that energy but for a form of Se in Si that only a dense sheet can take. A slab thinner by a fifth moved four dopants' energies at one contact by up to 0.07 eV from the semiconductor's interior and 0.13 eV from the metal's.", "limits": "This is one ordered interface at 0 K, with one dopant atom in each cell. It has no steps, dislocations, vacancies, clusters or second phases, which can dominate a real sample, and nothing tests whether so much of the dopant would dissolve.", "interface": "Calculated figures here are r²SCAN's, unless another method is named. IrSi (MnP type, space group Pnma, with a = 5.54, b = 3.25 and c = 6.27 Å before straining) is laid with its (001) face on Si(111), and its [1 0 0] direction along the semiconductor's [1 −1 0]. The semiconductor has r²SCAN's own lattice, and the contact is strained to fit it, by +4.2% along that direction and +2.5% across it. That leaves it under a mean tension of 7.5 GPa, which a relaxed film lacks. That stress lowers a dopant's energy inside the contact by about 0.24 eV for each 5 Å³ that it adds, and does the opposite for one that shrinks the crystal. This orientation was picked because it fits a small cell, and needn't be the one in which a real film grows. Inside the contact, atoms have relaxed 0.06 Å (root mean square) off the strained crystal's sites. The Si ends in a plane of 6 Si. The next plane has 6 Si, and the one over it 4 Ir. At the interface, 2 Si lie off the contact's own sites, and are counted with it. The bonds from the semiconductor to the contact, up to 1.2 times the sum of the covalent radii, are 6 Si–Si of 2.30 to 2.48 Å. The slab has 29 Å of the semiconductor under 15 Å of the contact. The contact's far face is held on the strained crystal's sites, and is bare. Hydrogen closes every bond of the semiconductor's far face. The learned potential PET-MAD searched over where each crystal ends and how the two lie, with single atoms of Ir and Si added or removed, and r²SCAN relaxed 8 of its lowest structures. The lowest of those was taken. Short anneals with that potential then found no lower arrangement of the same atoms. The search may have missed a lower structure, and kept only abrupt ones, so any mixing or further reaction of the two crystals is left out. The structure wasn't compared with a measured one.", "definitions": "The segregation energy is that of the cell with B on the lowest site found at the interface, less that with it on the lowest found in one side's interior, both in place of Si. It is negative where the dopant prefers the interface, which reaches from about 4.6 Å under the boundary to 3.8 Å over it. The boundary is the height at which Si, below, meets IrSi. The energies in sites count from that lowest site at the interface. Every cell is neutral and has one dopant, so in an interior too the dopants form a sheet. Its carriers can pass to the other side, 1 to 2 nm away, so that reference isn't a bulk crystal's at a set Fermi level. The shift is the doped cell's barrier for electrons less the clean cell's, from the electrostatic potential at the deep atoms of each side, so that it includes any band bending in the first 1 to 2 nm. The barrier for holes changes by as much the other way. A barrier lies between the Fermi level and a band edge of bulk Si, and is negative where the Fermi level is in that band. B was also tried in place of Ir or as an interstitial, with DFT only where the potential put that near the lowest. Sites that replace different atoms are compared at the chemical potentials that the crystals Si and IrSi set.", "warnings": ["In r²SCAN the fit leaves IrSi under a mean tension of 7.5 GPa, which can move a misfitting dopant's energy there by tenths of an eV from a relaxed film's.", "Some of these results are doubtful; see the notes after them."], "dopant_density_in_1e14_per_cm2": 1.3, "segregation_energy_eV": {"from the interior of Si": {"r2SCAN": -0.51, "HSE06": -0.6}, "from the interior of IrSi": {"r2SCAN": -1.51, "HSE06": -1.5}}, "electron_barrier_shift_eV": {"r2SCAN": 0.17, "HSE06": 0.27}, "lowest_site_at_the_interface": {"relaxed_in": "r2SCAN", "place": "the first atomic layer of Si", "sort": "in place of Si", "height_over_the_boundary_A": -1.3, "neighbours": "4 Si at 2.01 to 2.08 Å", "replaces_atom": 126}, "partition_energy_eV": {"inside IrSi less inside Si": {"r2SCAN": 1.0, "HSE06": 0.9}}, "barriers_eV": {"r2SCAN": {"clean": {"for electrons": 0.61, "for holes": 0.17}, "doped": {"for electrons": 0.78, "for holes": 0.0}}, "HSE06": {"clean": {"for electrons": 0.87, "for holes": 0.28}, "doped": {"for electrons": 1.14, "for holes": 0.01}}}, "at_a_lower_density_in_r2SCAN": {"dopant_density_in_1e14_per_cm2": 0.65, "segregation_energy_eV": {"from the interior of Si": -0.48, "from the interior of IrSi": -1.59}, "electron_barrier_shift_eV": 0.15, "neighbours_at_the_interface": "4 Si at 2.02 to 2.08 Å"}, "over_all_sorts_of_site_in_r2SCAN": {"lowest_sort": {"at the interface": "in place of Si", "inside Si": "in place of Si", "inside IrSi": "as an interstitial"}, "segregation_energy_eV": {"from the interior of Si": -0.51, "from the interior of IrSi": 0.17}, "electron_barrier_shift_eV": 0.17}, "sites": [{"relaxed_in": "r2SCAN", "place": "the interior of Si", "sort": "in place of Si", "height_over_the_boundary_A": -14.5, "neighbours": "4 Si at 2.08 to 2.09 Å", "replaces_atom": 52, "counts_as_the_interface": false, "energy_eV": {"r2SCAN": 0.51, "HSE06": 0.6}, "raises_the_upper_ends_levels_against_the_lowers_by_eV": {"r2SCAN": -0.22}}, {"relaxed_in": "r2SCAN", "place": "the sixth atomic layer of Si", "sort": "in place of Si", "height_over_the_boundary_A": -8.2, "neighbours": "4 Si at 2.07 to 2.09 Å", "replaces_atom": 83, "counts_as_the_interface": false, "energy_eV": {"r2SCAN": 0.46}, "raises_the_upper_ends_levels_against_the_lowers_by_eV": {"r2SCAN": -0.18}}, {"relaxed_in": "r2SCAN", "place": "the third atomic layer of Si", "sort": "in place of Si", "height_over_the_boundary_A": -4.4, "neighbours": "4 Si at 2.05 to 2.09 Å", "replaces_atom": 109, "counts_as_the_interface": true, "energy_eV": {"r2SCAN": 0.32, "HSE06": 0.39}, "electron_barrier_shift_eV": {"r2SCAN": 0.18, "HSE06": 0.27}}, {"relaxed_in": "r2SCAN", "place": "the second atomic layer of Si", "sort": "in place of Si", "height_over_the_boundary_A": -2.0, "neighbours": "4 Si at 2.05 to 2.07 Å", "replaces_atom": 110, "counts_as_the_interface": true, "energy_eV": {"r2SCAN": 0.17}, "electron_barrier_shift_eV": {"r2SCAN": 0.17}}, {"relaxed_in": "r2SCAN", "place": "the second atomic layer of Si", "sort": "in place of Si", "height_over_the_boundary_A": -2.0, "neighbours": "4 Si at 2.06 to 2.09 Å", "replaces_atom": 105, "counts_as_the_interface": true, "energy_eV": {"r2SCAN": 0.31}, "electron_barrier_shift_eV": {"r2SCAN": 0.17}}, {"relaxed_in": "r2SCAN", "place": "the first atomic layer of Si", "sort": "in place of Si", "height_over_the_boundary_A": -1.3, "neighbours": "4 Si at 2.01 to 2.08 Å", "replaces_atom": 126, "counts_as_the_interface": true, "energy_eV": {"r2SCAN": 0.0, "HSE06": 0.0}, "electron_barrier_shift_eV": {"r2SCAN": 0.17, "HSE06": 0.27}}, {"relaxed_in": "r2SCAN", "place": "the first atomic layer of Si", "sort": "in place of Si", "height_over_the_boundary_A": -1.2, "neighbours": "4 Si at 2.04 to 2.09 Å", "replaces_atom": 111, "counts_as_the_interface": true, "energy_eV": {"r2SCAN": 0.17}, "electron_barrier_shift_eV": {"r2SCAN": 0.17}}, {"relaxed_in": "r2SCAN", "place": "the second atomic layer of IrSi", "sort": "in place of Ir", "height_over_the_boundary_A": 2.2, "neighbours": "4 Si at 1.99 to 2.29 Å and 2 Ir at 2.34 Å", "replaces_atom": 133, "moved_off_that_site_A": 0.9, "counts_as_the_interface": true, "energy_eV": {"r2SCAN": 0.05}, "electron_barrier_shift_eV": {"r2SCAN": -0.02}}, {"relaxed_in": "r2SCAN", "place": "the interior of IrSi", "sort": "as an interstitial", "height_over_the_boundary_A": 7.6, "neighbours": "3 Ir at 1.96 to 2.08 Å and 2 Si at 2.15 to 2.19 Å", "counts_as_the_interface": false, "energy_eV": {"r2SCAN": -0.09}}, {"relaxed_in": "r2SCAN", "place": "the interior of IrSi", "sort": "as an interstitial", "height_over_the_boundary_A": 9.0, "neighbours": "3 Ir at 1.98 to 2.08 Å and 2 Si at 2.16 to 2.17 Å", "counts_as_the_interface": false, "energy_eV": {"r2SCAN": -0.17}}, {"relaxed_in": "r2SCAN", "place": "the interior of IrSi", "sort": "in place of Si", "height_over_the_boundary_A": 9.4, "neighbours": "6 Ir at 2.26 to 2.56 Å", "replaces_atom": 170, "counts_as_the_interface": false, "energy_eV": {"r2SCAN": 1.51, "HSE06": 1.5}}, {"relaxed_in": "r2SCAN", "place": "the interior of IrSi", "sort": "in place of Si", "height_over_the_boundary_A": 9.6, "neighbours": "4 Ir at 2.20 to 2.39 Å", "replaces_atom": 170, "counts_as_the_interface": false, "energy_eV": {"r2SCAN": 1.52}}], "change_in_an_electrons_potential_energy": {"about": "In r²SCAN, with the dopant on that lowest site: the median over the other atoms in slices of 4 Å, against the deep atoms of Si.", "height_over_the_boundary_A": [-30, -27, -22, -17, -14, -10, -6, -2, 2, 6, 10, 14, 16], "eV": [-0.01, -0.01, 0.0, 0.01, 0.02, 0.06, 0.12, 0.09, -0.11, -0.16, -0.17, -0.16, -0.16]}, "structures": {"about": "Cartesian positions in Å, both relaxed in r²SCAN. The doped one has the lowest site at the interface, and began from PET-MAD's relaxed structure. Atoms count from 1.", "cell": [[0.0, 6.6678, 0.0], [-11.5489, 0.0, 0.0], [0.0, 0.0, 61.0272]], "boundary_z": 38.2, "held_atoms": [1, 2, 8, 9, 15, 16, 22, 23, 29, 30, 36, 37, 43, 44, 45, 46, 47, 48, 172, 173, 174, 176, 184, 185, 186, 188, 196, 197, 198, 200, 208, 209, 210, 212], "clean": ["Si -1.924 3.335 7.995", "Si 0.001 4.446 8.755", "Si 0.000 4.447 11.109", "Si -9.624 5.558 11.896", "Si -9.624 5.558 14.252", "Si -7.699 0.001 15.038", "Si -7.700 0.001 17.395", "Si -3.849 0.001 7.995", "Si -1.924 1.112 8.755", "Si -1.925 1.113 11.109", "Si 0.000 2.224 11.896", "Si 0.000 2.224 14.252", "Si -9.624 3.335 15.038", "Si -9.624 3.335 17.395", "Si -9.623 3.335 7.995", "Si -7.699 4.446 8.755", "Si -7.699 4.447 11.109", "Si -5.774 5.558 11.896", "Si -5.774 5.558 14.252", "Si -3.850 0.001 15.038", "Si -3.850 0.001 17.395", "Si 0.001 0.001 7.995", "Si -9.623 1.112 8.755", "Si -9.624 1.113 11.109", "Si -7.699 2.224 11.896", "Si -7.699 2.224 14.252", "Si -5.775 3.335 15.038", "Si -5.775 3.335 17.395", "Si -5.774 3.335 7.995", "Si -3.849 4.446 8.755", "Si -3.849 4.447 11.109", "Si -1.925 5.558 11.896", "Si -1.925 5.558 14.252", "Si 0.000 0.001 15.038", "Si 0.000 0.001 17.395", "Si -7.699 0.001 7.995", "Si -5.774 1.112 8.755", "Si -5.774 1.113 11.109", "Si -3.849 2.224 11.896", "Si -3.850 2.224 14.252", "Si -1.925 3.335 15.038", "Si -1.925 3.335 17.395", "H -1.924 3.335 6.500", "H -3.849 0.001 6.500", "H -9.623 3.335 6.500", "H 0.001 0.001 6.500", "H -5.774 3.335 6.500", "H -7.699 0.001 6.500", "Si -5.775 1.112 18.181", "Si -5.775 1.112 20.538", "Si -3.850 2.224 21.323", "Si -3.851 2.224 23.681", "Si -1.925 3.335 24.466", "Si -1.925 3.335 26.823", "Si -11.549 4.443 27.615", "Si -11.549 4.441 29.976", "Si -9.627 5.569 30.750", "Si -7.700 4.446 18.181", "Si -7.700 4.446 20.538", "Si -5.775 5.557 21.324", "Si -5.776 5.556 23.681", "Si -3.851 0.001 24.464", "Si -3.851 0.002 26.820", "Si -1.928 1.113 27.609", "Si -1.930 1.113 29.966", "Si -0.004 2.212 30.761", "Si -1.925 1.112 18.181", "Si -1.926 1.112 20.538", "Si -0.001 2.223 21.324", "Si -0.001 2.223 23.681", "Si -9.626 3.335 24.465", "Si -9.626 3.336 26.821", "Si -7.703 4.447 27.609", "Si -7.705 4.448 29.965", "Si -5.777 5.543 30.760", "Si -3.850 4.446 18.180", "Si -3.850 4.446 20.537", "Si -1.925 5.557 21.323", "Si -1.926 5.557 23.680", "Si -0.002 6.667 24.469", "Si -0.002 6.667 26.827", "Si -9.626 1.114 27.605", "Si -9.627 1.117 29.960", "Si -7.698 2.224 30.744", "Si -9.625 1.112 18.180", "Si -9.625 1.112 20.537", "Si -7.700 2.223 21.323", "Si -7.701 2.224 23.680", "Si -5.776 3.333 24.468", "Si -5.777 3.332 26.827", "Si -3.852 4.447 27.603", "Si -3.852 4.448 29.958", "Si -1.927 5.557 30.745", "Si 0.000 4.446 18.181", "Si -0.001 4.446 20.538", "Si -9.625 5.558 21.323", "Si -9.625 5.558 23.681", "Si -7.700 0.001 24.466", "Si -7.700 0.002 26.824", "Si -5.775 1.108 27.615", "Si -5.774 1.105 29.975", "Si -3.853 2.233 30.750", "Si -9.629 5.579 33.107", "Si -7.685 0.007 33.892", "Si -7.662 6.654 36.250", "Si -5.736 1.033 37.173", "Si -5.412 0.447 39.555", "Si -0.007 2.202 33.123", "Si -9.629 3.351 33.838", "Si -9.608 3.365 36.173", "Si -7.720 4.453 37.061", "Si -7.918 4.777 39.385", "Si -5.779 5.531 33.122", "Si -3.859 0.016 33.844", "Si -3.844 0.030 36.182", "Si -1.957 1.116 37.068", "Si -2.164 1.447 39.392", "Si -7.698 2.222 33.098", "Si -5.789 3.303 33.950", "Si -5.797 3.283 36.339", "Si -3.853 4.473 36.898", "Si -4.037 4.718 39.190", "Si -1.929 5.555 33.099", "Si -0.020 6.640 33.941", "Si -0.030 6.625 36.326", "Si -9.622 1.132 36.865", "Si -9.767 1.362 39.150", "Si -3.856 2.242 33.107", "Si -1.917 3.341 33.898", "Si -1.899 3.321 36.259", "Si -11.508 4.373 37.139", "Si -11.206 3.798 39.502", "Ir -4.383 2.498 40.199", "Ir -1.655 0.769 43.072", "Ir -0.276 4.916 43.628", "Ir -3.317 6.498 40.685", "Si -4.026 1.502 42.420", "Si -0.818 5.834 41.278", "Si -2.625 5.762 44.570", "Si -2.230 1.685 45.384", "Ir -1.936 3.892 40.165", "Ir -10.415 2.385 43.218", "Ir -9.064 6.464 43.769", "Ir -0.138 1.642 40.605", "Si -1.167 3.133 42.313", "Si -9.514 0.835 41.706", "Si -11.348 0.666 44.611", "Si -10.945 3.343 45.379", "Ir -7.697 0.562 40.205", "Ir -4.613 5.745 43.263", "Ir -3.050 3.303 43.771", "Ir -5.942 4.979 40.670", "Si -7.007 6.430 42.429", "Si -3.733 4.217 41.720", "Si -5.603 4.017 44.558", "Si -5.153 6.675 45.429", "Ir -10.133 5.809 40.136", "Ir -7.547 3.992 43.086", "Ir -6.042 1.550 43.646", "Ir -9.079 3.134 40.632", "Si -9.853 4.748 42.307", "Si -6.581 2.449 41.340", "Si -8.441 2.323 44.581", "Si -8.056 4.924 45.387", "Ir -4.674 2.448 46.192", "Ir -1.724 0.760 49.293", "Ir -0.276 4.917 49.861", "Ir -3.158 -0.002 46.776", "Si -4.121 1.554 48.418", "Si -0.817 5.858 47.663", "Si -2.650 5.677 50.635", "Ir -4.642 2.445 52.315", "Ir -3.198 6.612 52.874", "Si -4.115 1.532 54.527", "Si -2.265 1.662 51.477", "Si -0.824 5.834 53.711", "Ir -1.668 4.176 46.210", "Ir -10.411 2.384 49.284", "Ir -8.948 6.551 49.834", "Ir -0.297 1.612 46.795", "Si -1.217 3.221 48.422", "Si -9.484 0.787 47.607", "Si -11.316 0.664 50.653", "Ir -1.754 4.112 52.315", "Ir -0.311 1.611 52.874", "Si -1.227 3.199 54.527", "Si -10.915 3.310 51.473", "Si -9.485 0.833 53.711", "Ir -7.531 0.753 46.193", "Ir -4.597 5.741 49.256", "Ir -3.159 3.249 49.819", "Ir -6.123 4.929 46.769", "Si -7.000 6.509 48.422", "Si -3.684 4.165 47.565", "Si -5.534 4.003 50.614", "Ir -7.529 0.778 52.315", "Ir -6.085 4.945 52.874", "Si -7.002 6.533 54.527", "Si -5.141 6.642 51.458", "Si -3.711 4.167 53.711", "Ir -10.461 5.722 46.224", "Ir -7.515 4.043 49.276", "Ir -6.069 1.550 49.823", "Ir -9.005 3.225 46.788", "Si -9.887 4.837 48.430", "Si -6.607 2.473 47.599", "Si -8.439 2.322 50.634", "Ir -10.416 5.779 52.315", "Ir -8.973 3.278 52.874", "Si -9.889 4.866 54.527", "Si -8.025 4.971 51.467", "Si -6.598 2.500 53.711"], "doped": ["Si -1.924 3.335 8.109", "Si 0.001 4.446 8.868", "Si -0.002 4.449 11.223", "Si -9.626 5.561 12.011", "Si -9.628 5.563 14.368", "Si -7.703 0.007 15.155", "Si -7.705 0.009 17.513", "Si -3.849 0.001 8.109", "Si -1.924 1.112 8.868", "Si -1.926 1.115 11.223", "Si -0.002 2.227 12.011", "Si -0.004 2.229 14.368", "Si -9.628 3.340 15.154", "Si -9.630 3.342 17.512", "Si -9.623 3.335 8.109", "Si -7.699 4.446 8.868", "Si -7.701 4.449 11.223", "Si -5.777 5.560 12.011", "Si -5.778 5.563 14.368", "Si -3.854 0.007 15.154", "Si -3.856 0.009 17.512", "Si 0.001 0.001 8.109", "Si -9.623 1.112 8.868", "Si -9.626 1.115 11.223", "Si -7.701 2.227 12.011", "Si -7.703 2.229 14.368", "Si -5.779 3.340 15.154", "Si -5.781 3.342 17.512", "Si -5.774 3.335 8.109", "Si -3.849 4.446 8.868", "Si -3.851 4.449 11.223", "Si -1.927 5.560 12.011", "Si -1.929 5.563 14.368", "Si -0.004 0.006 15.155", "Si -0.006 0.009 17.513", "Si -7.698 0.001 8.109", "Si -5.774 1.112 8.869", "Si -5.776 1.115 11.224", "Si -3.852 2.227 12.011", "Si -3.853 2.229 14.368", "Si -1.929 3.340 15.154", "Si -1.931 3.343 17.512", "H -1.924 3.335 6.614", "H -3.849 0.001 6.614", "H -9.623 3.335 6.614", "H 0.001 0.001 6.614", "H -5.774 3.335 6.614", "H -7.699 0.001 6.614", "Si -5.781 1.120 18.299", "Si -5.782 1.122 20.658", "Si -3.858 2.234 21.443", "Si -3.859 2.237 23.801", "Si -1.936 3.348 24.590", "Si -1.937 3.351 26.949", "Si -11.560 4.459 27.737", "Si -11.558 4.457 30.097", "Si -9.637 5.569 30.889", "Si -7.706 4.454 18.298", "Si -7.707 4.456 20.656", "Si -5.783 5.567 21.443", "Si -5.784 5.568 23.801", "Si -3.860 0.014 24.584", "Si -3.861 0.016 26.940", "Si -1.938 1.126 27.728", "Si -1.939 1.129 30.084", "Si -0.012 2.227 30.871", "Si -1.931 1.120 18.299", "Si -1.933 1.122 20.657", "Si -0.009 2.234 21.444", "Si -0.011 2.236 23.803", "Si -9.635 3.347 24.589", "Si -9.636 3.347 26.947", "Si -7.712 4.462 27.730", "Si -7.716 4.462 30.086", "Si -5.799 5.566 30.898", "Si -3.856 4.454 18.298", "Si -3.858 4.456 20.656", "Si -1.933 5.567 21.442", "Si -1.935 5.569 23.800", "Si -0.011 6.680 24.587", "Si -0.012 6.680 26.945", "Si -9.636 1.122 27.728", "Si -9.637 1.118 30.085", "Si -7.713 2.239 30.857", "Si -9.630 1.120 18.300", "Si -9.632 1.123 20.658", "Si -7.707 2.234 21.444", "Si -7.708 2.236 23.802", "Si -5.784 3.347 24.592", "Si -5.785 3.348 26.952", "Si -3.862 4.467 27.737", "Si -3.863 4.475 30.097", "Si -1.928 5.580 30.882", "Si -0.006 4.454 18.299", "Si -0.008 4.456 20.657", "Si -9.632 5.567 21.443", "Si -9.634 5.569 23.801", "Si -7.709 0.013 24.585", "Si -7.710 0.015 26.942", "Si -5.785 1.122 27.735", "Si -5.786 1.121 30.095", "Si -3.863 2.252 30.863", "Si -9.637 5.572 33.253", "Si -7.727 0.040 34.051", "Si -7.931 6.782 36.415", "Si -5.832 1.043 37.214", "Si -5.408 0.446 39.572", "Si -0.004 2.214 33.227", "Si -9.642 3.338 34.006", "Si -9.618 3.117 36.357", "Si -7.807 4.483 37.064", "Si -7.926 4.773 39.380", "Si -5.814 5.563 33.266", "Si -3.870 0.036 33.946", "Si -3.853 0.072 36.278", "Si -1.890 1.123 37.113", "Si -2.153 1.451 39.422", "Si -7.723 2.232 33.207", "Si -5.810 3.319 34.040", "Si -5.838 3.326 36.420", "Si -3.862 4.493 36.934", "Si -4.041 4.716 39.218", "Si -1.915 5.586 33.243", "Si 0.003 6.675 34.089", "Si 0.200 6.768 36.476", "B -9.640 1.153 36.990", "Si -9.726 1.317 38.996", "Si -3.864 2.264 33.217", "Si -1.916 3.357 33.994", "Si -1.876 3.361 36.352", "Si -11.444 4.429 37.155", "Si -11.193 3.789 39.481", "Ir -4.385 2.497 40.236", "Ir -1.633 0.785 43.070", "Ir -0.268 4.922 43.625", "Ir -3.321 6.499 40.718", "Si -4.027 1.517 42.453", "Si -0.821 5.859 41.256", "Si -2.609 5.770 44.565", "Si -2.207 1.696 45.391", "Ir -1.926 3.896 40.174", "Ir -10.406 2.386 43.198", "Ir -9.063 6.456 43.761", "Ir -0.084 1.644 40.580", "Si -1.149 3.131 42.293", "Si -9.505 0.819 41.684", "Si -11.331 0.662 44.607", "Si -10.939 3.350 45.357", "Ir -7.695 0.560 40.196", "Ir -4.608 5.738 43.277", "Ir -3.010 3.323 43.792", "Ir -5.953 4.967 40.691", "Si -7.011 6.407 42.418", "Si -3.715 4.213 41.736", "Si -5.608 3.998 44.543", "Si -5.154 6.659 45.445", "Ir -10.149 5.809 40.122", "Ir -7.575 3.968 43.079", "Ir -6.069 1.524 43.659", "Ir -9.082 3.101 40.609", "Si -9.855 4.745 42.273", "Si -6.586 2.436 41.337", "Si -8.438 2.288 44.580", "Si -8.060 4.899 45.373", "Ir -4.676 2.441 46.187", "Ir -1.719 0.765 49.291", "Ir -0.255 4.932 49.865", "Ir -3.143 0.010 46.768", "Si -4.120 1.552 48.413", "Si -0.802 5.872 47.666", "Si -2.643 5.675 50.629", "Ir -4.642 2.445 52.315", "Ir -3.198 6.612 52.874", "Si -4.115 1.532 54.527", "Si -2.267 1.663 51.475", "Si -0.824 5.834 53.711", "Ir -1.637 4.192 46.215", "Ir -10.403 2.388 49.292", "Ir -8.958 6.539 49.841", "Ir -0.262 1.622 46.799", "Si -1.208 3.233 48.426", "Si -9.487 0.783 47.627", "Si -11.316 0.671 50.659", "Ir -1.754 4.112 52.315", "Ir -0.311 1.612 52.874", "Si -1.227 3.199 54.527", "Si -10.914 3.313 51.477", "Si -9.485 0.833 53.711", "Ir -7.555 0.716 46.201", "Ir -4.586 5.736 49.247", "Ir -3.157 3.245 49.812", "Ir -6.138 4.904 46.763", "Si -7.000 6.490 48.426", "Si -3.675 4.163 47.549", "Si -5.532 3.999 50.605", "Ir -7.529 0.778 52.315", "Ir -6.085 4.945 52.874", "Si -7.002 6.533 54.527", "Si -5.138 6.636 51.453", "Si -3.711 4.167 53.711", "Ir -10.440 5.716 46.222", "Ir -7.520 4.027 49.272", "Ir -6.068 1.539 49.819", "Ir -9.015 3.197 46.785", "Si -9.877 4.821 48.425", "Si -6.611 2.448 47.589", "Si -8.435 2.314 50.640", "Ir -10.416 5.779 52.315", "Ir -8.972 3.278 52.874", "Si -9.889 4.866 54.527", "Si -8.021 4.963 51.465", "Si -6.598 2.500 53.711"]}, "notes_on_the_results": {"warnings": ["In r²SCAN the Fermi level of the doped cell lies at or past a band edge of Si. Carriers then limit the shift, which depends on the method's gap and the slab's thickness.", "In HSE06 the Fermi level of the doped cell lies at or past a band edge of Si. Carriers then limit the shift, which depends on the method's gap and the slab's thickness.", "Inside IrSi, r²SCAN puts B 1.68 eV lower as an interstitial, so the main value from there isn't counted from its lowest site.", "In r²SCAN B lies lower inside IrSi than on any site that was found at the interface."]}, "run_times": ["r²SCAN relaxation in our DFT code, 33 runs (212 to 213 atoms): 243 to 578 s each on 16 vCPUs (AMD EPYC).", "search of the dopant's sites with the learned potential PET-MAD (212 atoms): 1,280 s on 16 vCPUs (AMD EPYC).", "r²SCAN single point in our DFT code, 28 runs (2 to 213 atoms): 3 to 588 s each on 16 vCPUs (AMD EPYC).", "HSE06 single point in our DFT code, 5 runs (212 atoms): 299 to 395 s each on 32 vCPUs (AMD EPYC).", "HSE06 single point in our DFT code, 5 runs (212 atoms): 194 to 225 s each on 16 vCPUs (AMD EPYC).", "r²SCAN relaxation in our DFT code, 4 runs (424 atoms): 521 to 634 s each on 32 vCPUs (AMD EPYC).", "r²SCAN single point in our DFT code, 4 runs (424 atoms): 275 to 500 s each on 32 vCPUs (AMD EPYC).", "r²SCAN band edges of a bulk crystal in our DFT code, 2 runs (2 atoms): 5 s each on 16 vCPUs (AMD EPYC).", "HSE06 band edges of a bulk crystal in our DFT code (2 atoms): 7 s on 16 vCPUs (AMD EPYC)."]}